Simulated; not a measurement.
{"material": "amorphous SiO₂/largely crystalline HfO₂ with an oxide layer of 50% Be and 50% Nb", "family": "dipole layers between amorphous silica and largely crystalline hafnia", "design": {"dopant": "Nb", "codopant": "Be", "share": 50}, "added_cations_1e14_per_cm2": {"Be": 3.63, "Nb": 3.63}, "method": "Learned potentials made this structure. NEP89 quenched the two films, and PET-MAD relaxed them, and then, with every mass set to 25 u, melted the middle of the stack at 5000 K, held it at 3200 K for 4.5 ps, cooled it to 1400 K in 9 ps and then to 100 K, and relaxed it. r²SCAN at 500 eV (PAW, Γ point, dipole correction) then relaxed it for up to 12 steps, towards 0.12 eV/Å. Atoms tagged 0 stayed where the potentials put them, and those tagged 2 moved as one body. The undoped stacks' and crystalline oxides' values were calculated beforehand in the DFT code, with the same PAW files. A threshold shift is the vacuum step of a blank, which is the same stack with a layer of HfO₂, less this stack's.", "check_against_measurements": "This method missed its check: for six elements, differences between mean shifts were 0.32 V off, where 0.25 was allowed and predicting no change gives 0.44. That supports a large change's direction, and not its size. The other quantities are unchecked. No measured shift was compared for Be. No measured shift was compared for Nb.", "limits": "There is no silicon channel, gate metal or fixed charge, and the layer was put at the interface by hand. The potentials have no explicit long-range electrostatics. PET-MAD's energies favour large dipoles more than r²SCAN's do, so it probably exaggerates differences between layers. The slab's free faces can set its gap. The melt's height is fixed by an assumed volume for each oxide, which the added thickness mostly repeats.", "note": "This is one small glass. Its step scatters from glass to glass by 0.6 to 1.2 V, depending on the layer, so only the mean of many is a prediction. A state's shares are as the DFT code divides it among the atoms, and another division would give other shares.", "zero_of_the_shifts": "The blank only adds HfO₂ to HfO₂, which should shift nothing, yet its vacuum step lies 0.26 ± 0.05 V from that of the stack with no layer, for an unknown cause. So the zero of these shifts is unsure by about that much, and those from the blank were mostly more negative than the measured ones. This layer's mean shift is negative from the blank and positive from the stack with no layer, so the calculation doesn't show which way it moves a threshold.", "threshold_shift_of_all_cells_V": {"mean": -0.103, "standard_error": 0.074, "cells": 126, "mean_from_the_stack_with_no_layer": 0.166}, "r2SCAN": {"vacuum_step_hafnia_less_silica_eV": -2.296, "slab_gap_eV": 3.259, "highest_filled_state_shares": {"Si": 0.0, "O": 0.95, "Hf": 0.04, "Nb": 0.0, "Be": 0.0}, "lowest_empty_state_shares": {"Si": 0.0, "O": 0.32, "Hf": 0.05, "Nb": 0.62, "Be": 0.01}, "threshold_shift_V": 0.752, "largest_force_left_eV_per_angstrom": 0.045, "dopants": {"Be": {"effective_coordination_number": 3.14, "oxygen_bond_angstrom": 1.577, "share_of_its_oxygens_on_Si": 0.36, "share_of_its_oxygens_on_Hf": 0.27}, "Nb": {"effective_coordination_number": 4.42, "oxygen_bond_angstrom": 1.899, "share_of_its_oxygens_on_Si": 0.11, "share_of_its_oxygens_on_Hf": 0.61}}, "Si_O_Si_bridges": 44, "oxygens_on_one_Si": 8, "O_O_bonds": 0}, "structure_from_the_learned_potentials": {"cell_angstrom": [10.5, 10.5, 29.0], "elements": "Si O Si Si Si O O O O Si O O Si O O O O O Si O O Si O O Si Si O Si O Si O O O O Si O O Si O Si O O O Si Si O Si Si Si O Si O O O Si O O O O O O O O Si O O O O O Si O O Hf O Hf O O O O O O Hf O O O Hf Hf O Hf O O Hf Hf Hf O O Hf O Hf O O Hf Hf Hf O Hf O O O Hf O O Hf Hf Hf O O O O O O Hf O O Hf O O O O O O O O O O Hf O O Hf Hf O O O O Nb Nb O O O O Be Be O O O O Nb O O O Nb O O O Be Be", "tags": "0000100111000100000111001101100111011011100001101100001110011011110010002212121222122121222221112111211221222211221221211221112222211111121111111111111111111111111111", "positions_angstrom": [[8.664, 9.329, 6.393], [10.185, 8.838, 6.332], [7.684, 6.596, 6.246], [7.259, 2.282, 8.672], [7.813, 8.668, 11.81], [2.057, 10.131, 6.314], [5.978, 1.662, 7.878], [2.403, 5.805, 11.364], [4.277, 7.481, 12.085], [2.792, 2.369, 9.258], [9.453, 3.037, 5.399], [3.985, 9.291, 7.789], [4.941, 5.082, 6.419], [9.822, 9.885, 9.585], [10.035, 4.465, 7.648], [1.264, 8.725, 8.378], [8.048, 9.364, 7.913], [1.68, 3.224, 8.445], [7.469, 8.053, 8.713], [3.97, 10.037, 12.807], [3.546, 7.322, 9.576], [5.332, 1.747, 15.396], [6.226, 5.941, 5.903], [8.746, 0.332, 5.783], [5.226, 4.37, 9.358], [3.809, 6.457, 10.937], [8.416, 2.32, 7.557], [9.067, 0.487, 10.521], [4.157, 3.176, 9.458], [5.539, 1.998, 6.332], [4.389, 0.881, 6.062], [0.026, 5.917, 12.514], [0.496, 7.618, 10.599], [7.853, 1.328, 9.849], [3.386, 0.126, 7.104], [2.311, 1.999, 10.755], [0.374, 5.024, 10.032], [2.026, 5.938, 6.267], [8.527, 10.129, 11.78], [4.805, 9.016, 11.94], [6.72, 3.693, 9.301], [6.88, 1.986, 5.41], [7.811, 8.13, 5.645], [4.512, 8.522, 9.09], [0.859, 4.606, 8.562], [10.26, 1.476, 10.988], [1.26, 0.952, 11.391], [1.22, 8.806, 6.756], [0.825, 6.121, 11.14], [4.965, 5.343, 10.629], [9.922, 4.499, 6.019], [8.8, 5.603, 5.624], [1.813, 5.718, 7.868], [5.887, 7.891, 8.572], [9.62, 6.746, 13.591], [6.674, 5.237, 16.221], [6.352, 8.959, 12.4], [4.932, 5.23, 8.023], [3.539, 5.602, 5.801], [1.592, 9.987, 10.761], [1.299, 0.9, 12.995], [0.9, 5.006, 5.503], [4.773, 9.478, 10.366], [0.674, 9.025, 9.832], [7.817, 8.066, 10.285], [8.537, 7.614, 12.767], [4.967, 3.49, 6.108], [1.839, 7.519, 6.014], [4.481, 2.978, 16.019], [8.409, 1.913, 5.986], [7.998, 6.759, 7.861], [3.024, 1.074, 8.347], [6.182, 5.287, 22.075], [7.294, 3.537, 21.784], [4.55, 0.067, 19.499], [10.015, 0.034, 21.587], [2.469, 3.063, 13.978], [7.624, 1.788, 23.598], [3.656, 5.798, 16.834], [4.816, 1.784, 23.55], [10.014, 3.53, 21.583], [3.518, 0.034, 23.174], [0.131, 8.318, 16.949], [2.046, 0.033, 21.782], [7.296, 0.039, 21.785], [9.582, 4.679, 16.155], [0.93, 1.784, 22.064], [3.428, 5.412, 19.527], [0.932, 8.784, 22.066], [2.374, 8.785, 23.596], [2.373, 1.787, 23.59], [8.77, 3.534, 23.172], [0.932, 5.283, 22.065], [9.737, 3.56, 19.47], [8.583, 1.812, 19.616], [8.439, 3.594, 17.71], [6.183, 8.788, 22.073], [5.946, 0.06, 18.016], [9.988, 6.95, 19.37], [8.619, 5.26, 19.842], [4.766, 0.037, 21.59], [4.657, 7.019, 19.533], [1.963, 5.165, 17.975], [8.769, 0.036, 23.173], [7.626, 5.285, 23.601], [1.913, 1.825, 18.266], [10.068, 1.785, 23.543], [4.816, 5.286, 23.549], [2.044, 7.034, 21.783], [6.18, 1.787, 22.074], [2.553, 9.015, 16.336], [3.341, 1.768, 19.814], [3.518, 7.033, 23.175], [3.516, 3.534, 23.174], [9.744, 0.036, 19.505], [10.013, 7.033, 21.583], [4.816, 8.784, 23.546], [3.429, 8.642, 19.245], [2.373, 5.284, 23.595], [7.887, 8.821, 16.162], [3.06, 3.442, 18.032], [8.772, 7.034, 23.174], [7.626, 8.79, 23.6], [0.615, 1.772, 19.888], [4.46, 3.541, 19.535], [6.121, 7.102, 18.074], [4.765, 7.035, 21.59], [10.068, 5.282, 23.54], [4.765, 3.534, 21.591], [2.045, 3.536, 21.778], [10.068, 8.78, 23.542], [10.076, 0.365, 15.016], [0.582, 8.897, 19.927], [5.882, 8.842, 19.96], [5.882, 1.767, 19.889], [7.078, 8.895, 18.048], [0.665, 5.177, 19.836], [7.294, 7.038, 21.79], [7.117, 1.877, 18.109], [7.219, 5.289, 18.294], [9.018, 6.217, 17.634], [8.646, 8.65, 19.28], [4.99, 2.001, 13.769], [5.916, 3.6, 18.136], [1.122, 1.962, 14.575], [4.914, 4.827, 15.856], [5.921, 5.324, 19.974], [4.436, 0.352, 15.399], [6.769, 1.722, 16.06], [3.182, 0.209, 17.931], [3.149, 0.035, 16.282], [4.33, 0.534, 13.791], [10.48, 7.752, 14.526], [0.807, 5.733, 16.272], [10.284, 3.13, 15.075], [2.016, 1.306, 16.104], [1.863, 8.931, 18.009], [8.968, 5.639, 14.583], [8.544, 0.209, 17.72], [4.591, 4.732, 14.065], [9.512, 9.742, 16.269], [0.576, 0.047, 17.922], [1.46, 7.084, 18.485], [0.542, 3.533, 17.835], [0.476, 7.215, 15.847], [3.977, 3.312, 13.799]]}, "structure_after_r2SCAN": {"cell_angstrom": [10.5, 10.5, 29.0], "elements": "Si O Si Si Si O O O O Si O O Si O O O O O Si O O Si O O Si Si O Si O Si O O O O Si O O Si O Si O O O Si Si O Si Si Si O Si O O O Si O O O O O O O O Si O O O O O Si O O Hf O Hf O O O O O O Hf O O O Hf Hf O Hf O O Hf Hf Hf O O Hf O Hf O O Hf Hf Hf O Hf O O O Hf O O Hf Hf Hf O O O O O O Hf O O Hf O O O O O O O O O O Hf O O Hf Hf O O O O Nb Nb O O O O Be Be O O O O Nb O O O Nb O O O Be Be", "tags": "0000100111000100000111001101100111011011100001101100001110011011110010002212121222122121222221112111211221222211221221211221112222211111121111111111111111111111111111", "positions_angstrom": [[8.664, 9.329, 6.393], [10.185, 8.838, 6.332], [7.684, 6.596, 6.246], [7.259, 2.282, 8.672], [7.864, 8.646, 11.801], [2.057, 10.131, 6.314], [5.978, 1.662, 7.878], [2.437, 5.789, 11.347], [4.24, 7.522, 12.078], [2.805, 2.38, 9.243], [9.453, 3.037, 5.399], [3.985, 9.291, 7.789], [4.941, 5.082, 6.419], [9.831, 9.893, 9.59], [10.035, 4.465, 7.648], [1.264, 8.725, 8.378], [8.048, 9.364, 7.913], [1.68, 3.224, 8.445], [7.469, 8.053, 8.713], [4.143, 10.104, 12.869], [3.547, 7.327, 9.574], [5.69, 1.833, 15.389], [6.226, 5.941, 5.903], [8.746, 0.332, 5.783], [5.239, 4.38, 9.356], [3.828, 6.467, 10.931], [8.416, 2.32, 7.557], [9.073, 0.495, 10.52], [4.166, 3.189, 9.463], [5.539, 1.998, 6.332], [4.389, 0.881, 6.062], [0.157, 6.017, 12.573], [0.523, 7.629, 10.599], [7.857, 1.328, 9.851], [3.386, 0.126, 7.104], [2.319, 2.013, 10.738], [0.384, 5.038, 10.044], [2.026, 5.938, 6.267], [8.53, 10.128, 11.776], [4.848, 9.027, 11.946], [6.729, 3.697, 9.301], [6.88, 1.986, 5.41], [7.811, 8.13, 5.645], [4.512, 8.522, 9.09], [0.859, 4.606, 8.562], [10.267, 1.477, 11.002], [1.277, 0.967, 11.371], [1.22, 8.806, 6.756], [0.866, 6.139, 11.137], [4.998, 5.367, 10.629], [9.922, 4.499, 6.019], [8.8, 5.603, 5.624], [1.813, 5.718, 7.868], [5.887, 7.891, 8.572], [9.741, 6.846, 13.637], [6.886, 5.366, 16.219], [6.393, 8.866, 12.391], [4.932, 5.23, 8.023], [3.539, 5.602, 5.801], [1.603, 9.996, 10.761], [1.37, 0.931, 12.975], [0.9, 5.006, 5.503], [4.783, 9.478, 10.373], [0.685, 9.034, 9.828], [7.853, 8.042, 10.282], [8.626, 7.647, 12.794], [4.967, 3.49, 6.108], [1.839, 7.519, 6.014], [4.86, 3.084, 16.01], [8.409, 1.913, 5.986], [7.998, 6.759, 7.861], [3.024, 1.074, 8.347], [6.483, 5.433, 22.072], [7.595, 3.683, 21.782], [4.861, 0.214, 19.498], [10.316, 0.181, 21.584], [2.874, 2.979, 13.861], [7.925, 1.934, 23.596], [3.881, 5.884, 16.672], [5.116, 1.93, 23.548], [10.315, 3.676, 21.58], [3.819, 0.18, 23.171], [0.428, 8.439, 16.987], [2.347, 0.18, 21.779], [7.596, 0.185, 21.782], [9.927, 4.738, 16.151], [1.231, 1.93, 22.061], [3.77, 5.575, 19.438], [1.233, 8.93, 22.063], [2.675, 8.931, 23.593], [2.674, 1.933, 23.587], [9.071, 3.68, 23.169], [1.233, 5.429, 22.062], [10.054, 3.711, 19.463], [8.91, 1.953, 19.598], [8.757, 3.724, 17.679], [6.484, 8.934, 22.07], [6.251, 0.199, 18.02], [10.295, 7.071, 19.344], [8.917, 5.389, 19.826], [5.067, 0.183, 21.588], [4.989, 7.17, 19.54], [2.294, 5.31, 17.905], [9.07, 0.183, 23.17], [7.927, 5.432, 23.598], [2.232, 1.966, 18.25], [10.369, 1.931, 23.54], [5.117, 5.432, 23.546], [2.345, 7.18, 21.78], [6.481, 1.934, 22.071], [2.867, 9.132, 16.336], [3.656, 1.915, 19.804], [3.819, 7.18, 23.172], [3.817, 3.68, 23.171], [10.074, 0.167, 19.493], [10.314, 7.179, 21.58], [5.117, 8.93, 23.543], [3.752, 8.782, 19.241], [2.674, 5.43, 23.592], [8.138, 8.953, 16.164], [3.38, 3.577, 18.013], [9.073, 7.181, 23.171], [7.927, 8.937, 23.597], [0.939, 1.916, 19.877], [4.774, 3.688, 19.521], [6.438, 7.244, 18.078], [5.066, 7.181, 21.587], [10.369, 5.429, 23.537], [5.066, 3.681, 21.588], [2.346, 3.682, 21.775], [10.369, 8.926, 23.539], [10.329, 0.546, 15.083], [0.915, 9.046, 19.918], [6.2, 8.993, 19.962], [6.197, 1.89, 19.902], [7.393, 9.04, 18.064], [0.978, 5.309, 19.833], [7.595, 7.184, 21.787], [7.443, 1.997, 18.114], [7.51, 5.422, 18.258], [9.336, 6.335, 17.626], [8.964, 8.766, 19.295], [5.394, 2.017, 13.751], [6.257, 3.708, 18.174], [1.453, 2.022, 14.52], [5.176, 4.933, 15.723], [6.237, 5.47, 19.97], [4.776, 0.447, 15.429], [7.125, 1.823, 16.064], [3.494, 0.346, 17.933], [3.462, 0.164, 16.291], [4.679, 0.568, 13.812], [10.548, 7.904, 14.594], [1.088, 5.882, 16.24], [10.702, 3.289, 15.002], [2.343, 1.404, 16.077], [2.177, 9.062, 18.008], [9.175, 5.712, 14.652], [8.856, 0.289, 17.737], [4.932, 4.732, 13.919], [9.792, 9.818, 16.237], [0.896, 0.18, 17.914], [1.793, 7.208, 18.478], [0.853, 3.677, 17.805], [0.674, 7.338, 15.865], [4.367, 3.299, 13.655]]}, "run_times": ["melt and quench of 2 cells with the learned potential PET-MAD, 64 runs (166 atoms): 3,505 to 8,430 s each on 4 vCPUs (AMD EPYC).", "r²SCAN relaxation, 128 runs (166 atoms): 115 to 928 s each on 16 vCPUs (AMD EPYC, Intel Xeon).", "HSE06 single point, 4 runs (166 atoms): 408 to 660 s each on 16 vCPUs (AMD EPYC, Intel Xeon)."]}